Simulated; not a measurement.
{"formula": "C18H14FNO2", "space_group": "P-1", "property": "spin–orbit splittings at the band edges", "method": {"name": "r²SCAN with spin–orbit coupling", "program": "dft", "known_error": "In our tests on 11 semiconductors with no atom heavier than tellurium, r²SCAN's split-off energies were typically 5% under the measured ones (in Carrier and Wei, arXiv:cond-mat/0403409), while its gaps are usually too narrow, and its spin splittings have had only one test against measurement (Sakano et al., arXiv:1205.3005)."}, "notes": ["The bands, and so the gap, were made self-consistent with spin–orbit coupling, with no atom moved.", "The crystal has an inversion, which with time reversal keeps every level twofold, so no band's spins are split.", "Coordinates of k are in the reciprocal axes of the conventional cell.", "The remaining notes are on the crystal's structure and ground state.", "In a crystal of molecules, the gap in r²SCAN+rVV10 was typically 35 to 45% narrower than by G₀W₀ in our tests."], "structure": {"cell": {"a": 8.99, "b": 9.377, "c": 9.63, "alpha": 104.14, "beta": 110.47, "gamma": 106.91}, "sites": [["C", "2i", 0.0257, 0.215, 0.4508], ["C", "2i", 0.0443, 0.2072, 0.1612], ["C", "2i", 0.0716, 0.9246, 0.8346], ["C", "2i", 0.0795, 0.921, 0.6908], ["C", "2i", 0.1383, 0.3488, 0.445], ["C", "2i", 0.1519, 0.346, 0.3021], ["C", "2i", 0.1772, 0.539, 0.7926], ["C", "2i", 0.2237, 0.4747, 0.9249], ["C", "2i", 0.2789, 0.5004, 0.3394], ["C", "2i", 0.2981, 0.0089, 0.3776], ["C", "2i", 0.3126, 0.535, 0.7321], ["C", "2i", 0.3183, 0.376, 0.8822], ["C", "2i", 0.3395, 0.5925, 0.4985], ["C", "2i", 0.3162, 0.913, 0.256], ["C", "2i", 0.4111, 0.171, 0.4557], ["C", "2i", 0.4425, 0.8657, 0.7082], ["C", "2i", 0.4588, 0.7628, 0.5871], ["C", "2i", 0.4449, 0.9715, 0.212], ["H", "2i", 0.018, 0.2154, 0.5606], ["H", "2i", 0.0508, 0.2031, 0.0501], ["H", "2i", 0.0459, 0.4615, 0.6959], ["H", "2i", 0.1135, 0.4031, 0.9377], ["H", "2i", 0.1584, 0.0321, 0.9429], ["H", "2i", 0.1717, 0.0258, 0.6913], ["H", "2i", 0.184, 0.6608, 0.8344], ["H", "2i", 0.1967, 0.9577, 0.4096], ["H", "2i", 0.3168, 0.5721, 0.0417], ["H", "2i", 0.3157, 0.5434, 0.2573], ["H", "2i", 0.3363, 0.8212, 0.7369], ["H", "2i", 0.3976, 0.2477, 0.5505], ["H", "2i", 0.4317, 0.6456, 0.7988], ["H", "2i", 0.4605, 0.8915, 0.121], ["O", "2i", 0.3626, 0.4082, 0.7693], ["O", "2i", 0.3593, 0.2833, 0.9381], ["N", "2i", 0.2547, 0.4998, 0.5645], ["F", "2i", 0.2043, 0.7547, 0.1785]], "relaxed_in": "r²SCAN+rVV10", "starting_structure": "a measured one from the Crystallography Open Database"}, "values": {"r²SCAN_gap_without_the_coupling_eV": 2.92, "r²SCAN_gap_with_the_coupling_eV": 2.92, "valence_top_at": "zone-boundary point k = (0.5, −0.5, 0)", "conduction_bottom_at": "near k = (0.54, 0.21, −0.29)", "valence_spin_splitting_meV": 0, "valence_spin_splitting_coefficient_α_eV_Å": 0, "conduction_spin_splitting_meV": 0, "conduction_spin_splitting_coefficient_α_eV_Å": 0}, "ground_state": {"method": "r²SCAN+rVV10", "program": "dft", "energy_above_hull_meV_per_atom": 222, "magnetic_order": "none"}, "notes_on_the_results": {"notes": ["Without the coupling, neither edge is a threefold level that lies clear of the other bands, so no split-off energy is given.", "The remaining notes are on the crystal's structure and ground state.", "Its volume ends 6% smaller than in the measured structure from which it began. The calculation leaves out thermal and zero-point expansion."]}, "run_times": {"this_property": ["r²SCAN single point, 2 runs (72 atoms): 24 s (18 k-points) and 64 s (80 k-points) on 16 vCPUs (Intel Xeon).", "r²SCAN single point with band energies, 2 runs (72 atoms, 18 k-points): 19 s (bands at 40 k-points) and 41 s (bands at 82 k-points) on 16 vCPUs (Intel Xeon).", "r²SCAN+SOC single point with band energies (72 atoms, 18 k-points, with a search for the band edges over many further k-points): 51 s on 16 vCPUs (Intel Xeon).", "Together these used 53 vCPU-minutes."]}}